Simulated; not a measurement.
{"formula": "Y3Pd5", "space_group": "P-62m", "property": "electric field gradients and quadrupole couplings", "method": {"name": "r²SCAN", "program": "our DFT code", "known_error": "In our tests on 74 crystals, 83 quadrupole couplings of various elements lay typically 10% from the measured ones, and within 25% four times in five, though small ones can be far off."}, "notes": ["The gradients are for atoms at rest. Vzz is the tensor's principal value of largest size. A coupling is the size of eQVzz/h, for the isotope's tabulated quadrupole moment Q (Stone, IAEA, INDC(NDS)-0833, 2021). A site's number counts its element's sites in the structure's order."], "caution": "Some of these results are doubtful; see the notes after them.", "values": {"sites": {"Y": {"Vzz_1e21_V_per_m2": -5.14, "asymmetry": 0.51}, "Pd1": {"Vzz_1e21_V_per_m2": 11.5, "asymmetry": 0.0, "Vzz_axis": "along c", "isotope": "105Pd", "quadrupole_coupling_size_MHz": 183, "highest_NQR_line_MHz": 55.0}, "Pd2": {"Vzz_1e21_V_per_m2": -13.7, "asymmetry": 0.8, "Vzz_axis": "at right angles to c", "isotope": "105Pd", "quadrupole_coupling_size_MHz": 219, "highest_NQR_line_MHz": 59.9}}}, "structure": {"cell": {"a": 7.006, "c": 3.792}, "sites": [["Y", "3f", 0.3622, 0, 0], ["Pd", "2d", "1/3", "2/3", 0.5], ["Pd", "3g", 0.7691, 0, 0.5]], "relaxed_in": "r²SCAN", "starting_structure": "a calculated one, made by putting other elements into a structure from the Materials Project or the Crystallography Open Database and relaxing it with the learned potential PET-OMat"}, "ground_state": {"method": "r²SCAN", "program": "our DFT code", "energy_above_hull_meV_per_atom": 25, "magnetic_order": "none"}, "notes_on_the_results": {"notes": ["By Löwdin's projections, Pd1's d orbitals hold 9.35 electrons, and dxy + dx²−y² − (dxz + dyz)/2 − dz² is +0.01, with z along the axis of Vzz; Pd2's d orbitals hold 9.37 electrons, and dxy + dx²−y² − (dxz + dyz)/2 − dz² is 0.00, with z along the axis of Vzz. These counts move charge from anions to cations, so they compare only between sites with like neighbours, and to about 0.03 electron. A positive imbalance makes Vzz more positive, but uneven p orbitals, which aren't counted, often outweigh it.", "The gradient at Pd1 and Pd2 is what is left of large parts that cancel. In our repeats of gradients over 0.3 × 10²¹ V/m² that passed our other checks, our DFT code's and VASP's sizes differed by over a quarter at 3 of 36 sites of Pd and 12 of 55 of Pt.", "At Y, a coarser mesh of k-points may change the gradient by up to a quarter, or by 0.04 × 10²¹ V/m² where it is small.", "The remaining notes are on the crystal's structure and ground state.", "The crystal lies 25 meV per atom above another structure of this formula, one from Alexandria in space group Cmcm."]}, "run_times": {"this_property": ["Our DFT code, r²SCAN single point with electric field gradients (8 atoms, 3,168 k-points): 19 s on 16 vCPUs (AMD EPYC).", "Our DFT code, r²SCAN single point with electric field gradients (8 atoms, 1,377 k-points): 43 s on 4 vCPUs (AMD EPYC).", "Our DFT code, r²SCAN single point (8 atoms, 637 k-points): 34 s on 4 vCPUs (AMD EPYC).", "Together these used 10 vCPU-minutes."]}}